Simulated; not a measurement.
{"formula": "C14H11IN2S", "space_group": "P-1", "property": "band gap", "method": {"name": "HSE06, without phonons or spin–orbit coupling, but for the values that name the coupling", "program": "dft", "known_error": ""}, "notes": ["The change that spin–orbit coupling makes to the gap is from HSE06 made self-consistent with it.", "Coordinates of k are in the reciprocal axes of the conventional cell."], "structure": {"cell": {"a": 7.645, "b": 8.108, "c": 11.041, "alpha": 92, "beta": 95.41, "gamma": 109.53}, "sites": [["C", "2i", 0.0266, 0.2113, 0.3668], ["C", "2i", 0.0185, 0.783, 0.8523], ["C", "2i", 0.0184, 0.7128, 0.2017], ["C", "2i", 0.0797, 0.2902, 0.26], ["C", "2i", 0.1263, 0.943, 0.6393], ["C", "2i", 0.1721, 0.9383, 0.8593], ["C", "2i", 0.2246, 0.017, 0.7513], ["C", "2i", 0.2717, 0.0273, 0.9756], ["C", "2i", 0.2886, 0.9591, 0.0892], ["C", "2i", 0.4056, 0.5701, 0.7218], ["C", "2i", 0.4334, 0.2504, 0.098], ["C", "2i", 0.4414, 0.1177, 0.2896], ["C", "2i", 0.4575, 0.7209, 0.655], ["C", "2i", 0.4611, 0.5844, 0.8447], ["H", "2i", 0.0269, 0.2785, 0.0653], ["H", "2i", 0.0227, 0.4208, 0.7696], ["H", "2i", 0.0399, 0.805, 0.2805], ["H", "2i", 0.0901, 0.2748, 0.8652], ["H", "2i", 0.1043, 0.2701, 0.454], ["H", "2i", 0.17, 1.0053, 0.5566], ["H", "2i", 0.2012, 0.4082, 0.2636], ["H", "2i", 0.3434, 0.1376, 0.757], ["H", "2i", 0.3246, 0.4437, 0.6759], ["H", "2i", 0.3986, -0.0024, 0.3356], ["H", "2i", 0.4258, 0.4695, 0.8974], ["N", "2i", 0.3612, 0.2041, 0.9825], ["N", "2i", 0.391, 0.1048, 0.1673], ["S", "2i", 0.2349, 0.7468, 0.1345], ["I", "2i", 0.3838, 0.6993, 0.4664]], "relaxed_in": "r²SCAN+rVV10", "starting_structure": "a measured one from the Crystallography Open Database"}, "values": {"band_gap_eV": 3.37, "gap_type": "indirect", "valence_top_at": "zone-boundary point k = (−0.5, 0.5, 0.5)", "conduction_bottom_at": "zone-boundary point k = (0.5, 0, 0)", "least_direct_gap_eV": 3.44, "least_direct_gap_at": "zone-boundary point k = (−0.5, 0.5, 0.5)", "band_gap_with_spin_orbit_eV": 3.37, "least_direct_gap_with_spin_orbit_eV": 3.44}, "ground_state": {"method": "r²SCAN+rVV10", "program": "dft", "energy_above_hull_meV_per_atom": 249, "band_gap_eV": 2.7, "band_gap_with_spin_orbit_eV": 2.7, "magnetic_order": "none"}, "notes_on_the_results": {"notes": ["The remaining notes are on the crystal's structure and ground state.", "Its volume ends 6% smaller than in the measured structure from which it began. The calculation leaves out thermal and zero-point expansion."]}, "run_times": {"this_property": ["HSE06 single point with band energies (58 atoms, 18 k-points, bands at 6 k-points): 47 s on 32 vCPUs (Intel Xeon).", "HSE06 single point with band energies (58 atoms, 8 k-points, bands at 1 k-point): 30 s on 16 vCPUs (Intel Xeon).", "HSE06+SOC single point with band energies (58 atoms, 8 k-points, bands at 1 k-point): 2.2 min on 32 vCPUs (Intel Xeon).", "Together these used 1.7 vCPU-hours."]}}